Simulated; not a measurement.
{"formula": "CsCdAsO4", "space_group": "P2_1/m", "property": "relaxed structure and formation energy", "method": {"name": "r²SCAN", "program": "dft", "known_error": "On oxides and halides in our tests, it missed measured formation enthalpies by 0.07 eV per atom and volumes by 1% on average. Its competing phases and elements may have used any of our builds. Put on one zero, their energies agreed within 0.13 meV per atom in nine of ten, but about one magnetic run in fifty ended in another state."}, "notes": ["A learned potential took the relaxation's first steps, and DFT finished it. No distortion of lower symmetry was looked for, except any that an order of spins or orbitals brings, so the crystal may be unstable against one.", "The hull is built from a list of measured and predicted phases of these elements, in the same method. Most of those were relaxed by a learned potential and then loosely by DFT, which in a few left the potential's cell as it was.", "A label such as O1 counts that element's sites, in the structure's order.", "The formation energy is relative to bcc Cs, hcp Cd, black As (not its usual form) and O₂ molecules.", "The gap in r²SCAN is typically 20 to 30% too narrow, by our tests."], "values": {"formation_energy_eV_per_atom": -1.612, "energy_above_hull_meV_per_atom": 23, "cohesive_energy_eV_per_atom": 3.9, "band_gap_eV": 3.31, "gap_is_direct": false, "least_direct_gap_eV": 3.34, "density_g_per_cm3": 5.02, "volume_Å3_per_atom": 18.16, "magnetic_order": "none", "dimensions_of_bonding": 3, "is_polar": false, "nearest_neighbours_Å": {"As–O": 1.68, "Cd–O": 2.29, "Cs–O": 2.89}, "neighbours": {"Cs": "8 O at 2.89 to 3.35 Å [1 more O at 3.95 Å]", "Cd": "6 O at 2.29 to 2.47 Å [distorted CdO₆ trigonal prism]", "As": "4 O (1 at 1.68, 1 at 1.69 and 2 at 1.71 Å) [AsO₄ tetrahedron, angles 100 to 114°]", "O1": "1 As at 1.69 Å, 1 Cd at 2.47 Å (As–O–Cd 89°) and 3 Cs (1 at 3.07 and 2 at 3.19 Å)", "O2": "1 As at 1.68 Å, 1 Cd at 2.29 Å (As–O–Cd 96°) and 1 Cs at 2.89 Å", "O3": "1 As at 1.71 Å, 2 Cd at 2.31 and 2.43 Å and 2 Cs at 3.29 and 3.35 Å"}, "shortest_distances_of_other_pairs_Å": {"Cd–Cd": 3.7, "Cs–As": 3.76, "Cs–Cd": 3.92}, "lowest_mixture_of_other_formulas": [{"formula": "Cs2CdAs2O7", "space_group": "Pnma", "share_of_atoms": 0.857, "formation_energy_eV_per_atom": -1.661, "structure_is_by_analogy": true}, {"formula": "CdO", "space_group": "Fm-3m", "share_of_atoms": 0.143, "formation_energy_eV_per_atom": -1.257, "structure_is_from": "the Materials Project"}], "energy_above_that_mixture_meV_per_atom": -9}, "structure": {"cell": {"a": 5.693, "b": 5.955, "c": 7.877, "beta": 107.77}, "sites": [["Cs", "2e", 0.2063, 0.25, 0.4381], ["Cd", "2e", 0.2983, 0.25, 0.9652], ["As", "2e", 0.7503, 0.25, 0.8534], ["O", "2e", 0.9164, 0.25, 0.7087], ["O", "2e", 0.9547, 0.25, 0.0592], ["O", "4f", 0.4508, 0.5291, 0.1735]], "relaxed_in": "r²SCAN", "before_relaxation": {"source": "a calculated one from the Alexandria database", "space_group": "P2_1/m", "cell": {"a": 5.798, "b": 6.122, "c": 7.963, "beta": 107.51}, "sites": [["Cs", "2e", 0.2032, 0.25, 0.4355], ["Cd", "2e", 0.3026, 0.25, 0.9664], ["As", "2e", 0.7541, 0.25, 0.8524], ["O", "2e", 0.9141, 0.25, 0.7025], ["O", "2e", 0.9623, 0.25, 0.0576], ["O", "4f", 0.4493, 0.5321, 0.1725]]}}, "notes_on_the_results": {"notes": ["Through its 6 O, Cd shares edges with 2 Cd and 2 As, and corners with 2 As. Through its 4 O, As shares edges with 2 Cd, and corners with 2 Cd. That count leaves out Cs.", "The crystal lies 23 meV per atom above another structure of this formula, one built by analogy with a form of KCdAsO₄, in space group R-3. That structure has a formation energy of −1.635 eV per atom and 18.8 Å³ per atom, and is listed with 14 atoms in its primitive cell. On its own mesh of k-points, that structure's gap is 3.0 eV in r²SCAN.", "The relaxed crystal is itself among the listed phases, one from Alexandria.", "No moments survive from a start with parallel spins.", "The band gap is indirect, from a point near k = (0, 0.22, 0.49) to Γ. The least direct gap lies at Γ. Here k is in the reciprocal axes of the conventional cell."]}, "run_times": {"relaxation_and_ground_state": ["The learned potential PET-MAD, first guess at the structure, which DFT may not use (14 atoms): 10 s on 4 vCPUs (Intel Xeon).", "r²SCAN single point, 2 runs (14 atoms): 19 s (40 k-points, spin-polarised) and 20 s (160 k-points) on 4 vCPUs (Intel Xeon).", "r²SCAN relaxation (14 atoms, 40 k-points, 5 steps): 9 s on 4 vCPUs (AMD EPYC 9R45).", "r²SCAN single point with band energies, 3 runs (14 atoms, 36 k-points): from 11 s (bands at 15 k-points) to 14 s (bands at 20 k-points) on 4 vCPUs, summing to 37 s.", "Together these used 6.3 vCPU-minutes."]}}